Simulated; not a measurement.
{"formula": "PdSn4", "space_group": "P4/nbm", "property": "orbital make-up of the electronic states", "method": {"name": "r²SCAN, with Löwdin's projections of the states", "program": "our DFT code", "known_error": "In our tests on 61 crystals, our DFT code and VASP agreed within 0.05 eV on a centre and 1 point on a share nine times in ten, but another choice of orbitals often changes a share by 10 to 60% of itself, and typically moves a centre by 0.1 eV, or by 0.3 for an early metal's d and 0.7 for a metal's p."}, "notes": ["Our DFT code projects the states on free atoms' orbitals, made orthogonal by Löwdin's method, and our own script averages over energy, so counts and shares are approximate.", "A shell's centre is the mean energy of the middle 80% of its filled states, over all its element's atoms, and its marks are the means around their 10% and 90% points. Its count includes its share of the bonds, so a formally empty shell has one too.", "Energies are from the Fermi level, and states are counted down to −12 eV, or −17 for Sn 5s and Sn 5p. A shell may have gaps between its marks, so its centre is a mean and needn't be a level. Weight in a distant band can pull a mark far out, and the centre too.", "Densities of states are of both spins, and are converged to about 5%, except beside narrow peaks and in dips. Those at the Fermi level are averaged over about 0.1 eV, so beside a steep edge they take in its tail.", "The rest of the states lies in shells that aren't named, such as most elements' outer s, or in no orbital, as between the atoms. Most metals' empty p shells aren't projected on, so their neighbours' counts and shares take in part of that weight.", "These states are calculated without spin–orbit coupling, which would split Sn 5p.", "The remaining notes are on the crystal's structure and ground state.", "r²SCAN puts grey tin, the reference for Sn, about 0.1 eV per atom too far below white tin, the metal (against the real difference in Mehl et al., arXiv:2010.07168). So a metal's formation energy can be about 0.1 eV too high for each Sn atom, as our fit to measured intermetallics also finds, with a wide scatter. That changes its energy above the hull only where elemental Sn is a competing phase."], "structure": {"origin_choice": 2, "cell": {"a": 6.379, "c": 5.982}, "sites": [["Pd", "2a", 0.25, 0.25, 0], ["Sn", "8m", 0.0629, 0.9371, 0.2637]], "relaxed_in": "r²SCAN", "starting_structure": "a calculated one from the Alexandria database"}, "values": {"filled_shells": {"Pd 4d": {"electrons_per_atom": 9.3, "centre_eV": -3.79, "lower_mark_eV": -5.4, "upper_mark_eV": -2.3}, "Sn 5s": {"electrons_per_atom": 1.6, "centre_eV": -6.91, "lower_mark_eV": -10.0, "upper_mark_eV": -1.8}, "Sn 5p": {"electrons_per_atom": 2.4, "centre_eV": -3.42, "lower_mark_eV": -8.3, "upper_mark_eV": -0.7}}, "states_at_the_fermi_level_per_eV_per_atom": 0.43, "mean_states_per_eV_per_atom_in_ranges_from_the_fermi_level": {"−1.5 to 0 eV": 0.43, "−0.3 to 0 eV": 0.37, "0 to 0.3 eV": 0.42, "0 to 1.5 eV": 0.43}, "shares_at_the_fermi_level_percent": {"Sn 5p": 66, "Sn 5s": 19, "Pd 4d": 11, "the rest": 4}, "states_at_the_fermi_level_per_eV_per_atom_of_its_element": {"Pd 4d": 0.23, "Sn 5s": 0.1, "Sn 5p": 0.35}}, "ground_state": {"method": "r²SCAN", "program": "our DFT code", "energy_above_hull_meV_per_atom": 73, "magnetic_order": "none"}, "notes_on_the_results": {"notes": ["Within 1.5 eV of the Fermi level the density of states, per eV and atom and averaged over about 0.1 eV, is highest (0.56) at −0.90 eV. Within 1.5 eV of the Fermi level it is lowest (0.35) at −0.30 eV.", "The remaining notes are on the crystal's structure and ground state.", "Another structure of this formula, a measured one (COD 1536196) in space group Ccce, lies 17 meV per atom below the crystal."]}, "run_times": {"this_property": ["Our DFT code, r²SCAN single point with density of states (10 atoms, 6×6×6 k-mesh, 11×11×11 k-mesh for the density of states): 16 s on 16 vCPUs (AMD EPYC)."]}}